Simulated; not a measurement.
{"formula": "AgZnPO4", "space_group": "P2_1", "property": "point defect", "of": {"defect": "Zn on Ag's site", "site": ["Ag", "2a", 0.0392, 0, -0.0018]}, "method": {"name": "HSE06 supercell at one k-point, with the atoms held where r²SCAN left them after a search in PBEsol, and corrected for its size", "program": "VASP 6.6.1, with our DFT code for the band gap and the permittivities, and pydefect 0.10.1 for the correction"}, "notes": ["Charges from +1 to −1 were calculated, in a supercell of 56 atoms whose images lie 9.7 Å apart. There, at one mean-value k-point, away from Γ, VASP relaxed twelve defect structures with PBEsol, and then, with r²SCAN, the best at each charge that the defect held. A relaxation stops, often at its first step in the second functional, once it is predicted to gain under 4 meV more in the first or 8 meV in the second, and that gain is counted. One that runs out of steps may have up to 50 meV left. The size correction (after Kumagai and Oba) uses a static permittivity of 8.0 to 8.6 by axis. Of two sites it is on the one that is lowest at a charge of +1, by 0.35 eV in PBEsol. Its other charges were started only there, and on another site its levels may differ.", "Only the nearest neighbours are listed, so longer bonds may be left out.", "The remaining notes are on the crystal's structure and ground state.", "r²SCAN puts Cu's and Ag's filled d levels too high, so such a compound's gap is typically 0.8 to 1.5 eV too narrow, and can close."], "caution": "Some of these results are doubtful; see the notes after them.", "values": {"host_band_gap_eV": 3.89, "stable_charges": [1, 0, -1], "transition_levels": [{"charges": "+1/0", "above_valence_band_eV": 3.81, "below_conduction_band_eV": 0.09, "kind": "shallow donor"}, {"charges": "0/-1", "above_valence_band_eV": 3.87, "below_conduction_band_eV": 0.02}]}, "structure": {"cell": {"a": 5.009, "b": 8.322, "c": 8.889, "beta": 90.42}, "sites": [["Ag", "2a", 0.0392, 0, -0.0018], ["Ag", "2a", 0.459, 0.0055, 0.5073], ["Zn", "2a", 0.0555, 0.6927, 0.6689], ["Zn", "2a", 0.4785, 0.6879, 0.171], ["P", "2a", 0.0211, 0.3098, 0.6652], ["P", "2a", 0.4368, 0.2979, 0.1655], ["O", "2a", 0.1574, 0.7789, 0.474], ["O", "2a", 0.1641, 0.8195, 0.1967], ["O", "2a", 0.1734, 0.4703, 0.6519], ["O", "2a", 0.2301, 0.1745, 0.6821], ["O", "2a", 0.2565, 0.798, 0.8266], ["O", "2a", 0.3243, 0.2101, 0.3039], ["O", "2a", 0.3289, 0.4717, 0.163], ["O", "2a", 0.3403, 0.2139, 0.0199]], "relaxed_in": "r²SCAN", "starting_structure": "a calculated one from the Alexandria database"}, "ground_state": {"method": "r²SCAN", "program": "our DFT code", "energy_above_hull_meV_per_atom": 9, "magnetic_order": "none"}, "notes_on_the_results": {"notes": ["VASP then ran HSE06 on two of the defect's structures and on the perfect cell, with the atoms held. Those are the states that were stable in r²SCAN or might become so, and the hybrid hasn't tested any other charge. The valence-band top is the perfect cell's highest level, moved by r²SCAN's step from its k-point to the true top, and the gap of 3.9 eV is HSE06's by our DFT code.", "As the Fermi level rises through the gap, the defect's charge goes from +1 to 0, then −1. (+1/0) is shallow: no deeper state of its electron was found, and a hydrogen-like model with a calculated band mass of 0.44 free-electron masses binds it by roughly 0.086 eV. (0/−1) lies 3.87 eV above the valence-band top and 0.02 eV below the conduction-band bottom.", "Counting from the valence-band top, the study from r²SCAN's energies, in the same gap, has (+1/−1) at 3.68 eV.", "At a charge of +1, it has 4 O at 2.01 to 2.04 Å, where Ag had 4 O at 2.34 to 2.52 Å, and lies 0.4 Å off the site. At a charge of −1, it has 4 O at 2.31 to 2.76 Å and 1 Zn at 2.52 Å, where Ag had 4 O at 2.34 to 2.52 Å (of which 1 O is now 2.96 Å away), and lies 0.4 Å off the site, and one O atom has moved 0.8 Å away from the defect's site.", "A shallow level's depth isn't the hybrid's own, since the model takes its mass and permittivity from the study in r²SCAN. The level (0/−1) lies so near the conduction-band bottom that the charge −1 may not be stable. HSE06 often makes so wide a gap too narrow, by a few tenths of an eV or, in the widest, by over 2 eV, so levels may lie further from one edge or both than is given, and one just inside the true gap may be missed.", "The remaining notes are on the crystal's structure and ground state.", "The crystal lies 9 meV per atom above another structure of this formula, a measured one (COD 2228075) in space group P2_1/c."], "on_the_method": {"known_error": "This sort of defect wasn't checked systematically, but donors' levels deeper than 0.1 eV were 0.3 eV from measured ones on average, and anion vacancies' 0.5 eV."}}, "run_times": {"this_property": ["Our DFT code, r²SCAN single point (28 atoms, 24 k-points): 37 s on 4 vCPUs (Intel Xeon).", "Our DFT code, HSE06 single point with band energies (28 atoms, 45 k-points, bands at 4 k-points): 10 min on 16 vCPUs (Intel Xeon).", "Our DFT code, r²SCAN single point with band energies (28 atoms, 54 k-points, bands at 4 k-points): 16 s on 16 vCPUs (Intel Xeon).", "Our DFT code, r²SCAN DFPT Γ-point phonons, permittivity and Born charges with their ground state (28 atoms, 54 k-points, further k-points of its own for the field's response): 5.4 min on 16 vCPUs (Intel Xeon).", "pydefect, finite-size charge corrections, 13 runs: 2 s each on 4 vCPUs, summing to 26 s.", "Its runs, timed or not, include those on the perfect crystal, and the semilocal search for the defect's structures."]}}